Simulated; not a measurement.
{"material": "amorphous Si₀.₇Zr₀.₃O₁.₄₅N₀.₃₆ on InP", "family": "amorphous insulators on silicon, germanium and other cubic channels", "design": {"channel": "InP", "host": "Si", "guest": "Zr", "share": 0.3, "nitrogen": 0.2}, "what": "one periodic stack of amorphous Si₀.₇Zr₀.₃O₁.₄₅N₀.₃₆ and InP(001), with two interfaces", "formula": "In48Zr17N22O91P40Si39", "method": "A stack is periodic, with two abrupt interfaces on InP(001), and has no native oxide, interlayer, hydrogen or fixed charge. Both of the channel's faces end in In. The insulator has just enough extra anions to take the electrons of the faces' cut bonds. The insulator was melted and quenched between the faces by the learned potential PET-MAD, with every mass set to 25 u, under restraints that keep the channel whole, its back bonds free of anions, the anions apart and the film unpolarised. Then r²SCAN relaxed it for up to about eight steps at one k-point, with the channel's inner planes held, and lined up the two sides by the potentials at their atoms. The insulator's edges are medians over 6 cells of the glass alone, which PET-MAD quenched and r²SCAN relaxed. They are from PBE0 with 1/ε∞ of exact exchange, in one snapshot of PET-MAD's zero-point and 300 K vibrations. The channel's edges are HSE06's at r²SCAN's lattice, with the valence edge raised as spin–orbit coupling raises r²SCAN's. The code is our DFT code, but for the channel's lattice and spin–orbit shift and the glass's ε∞, which are VASP's.", "check_against_measurements": {"summary": "This method failed its check, against internal photoemission from one group on 12 channels and photoemission from seven groups on silicon. Between channels, a change in the insulator's conduction edge over the channel's valence edge was 0.68 eV off (root mean square), where 0.5 was allowed and predicting no change gives 0.70. A change of insulator was 0.69 eV off for electrons, against 0.64, and 0.87 for holes, against 0.92. Without silica, both were about twice as far off as predicting no change. Against internal photoemission, the conduction edges of insulators other than silica lay 0.5 eV too low on silicon, on average, and 0.5 eV too high on germanium. Barriers for holes were 0.7 eV too high on average, and Al₂O₃'s and HfO₂'s on silicon 0.9 to 2.3 eV too high. Nine of the alloy channels weren't compared, SiGe among them. The channel's gap, which the barrier for electrons subtracts, is unchecked, as are the density, the permittivity and the bonds.", "properties": {}}, "caveats": ["The potential feels no long-range field, and it sets where the ions near the interface end up, and so the interface's dipole. Melting eight pairs again in r²SCAN moved their mean barriers by up to 0.7 eV, and the standard errors leave that out.", "A stack has a gap if r²SCAN gives it over 0.3 eV at its one k-point. The others are averaged in, and the mean is unsound if they are the majority.", "By our own rule, a cell is partly crystallised if its cations' strongest Bragg peak is over half a perfect crystal's. Glassy ones have 0.15 to 0.4 of it, and some lie between.", "The hybrid's gaps of these glasses can miss those of real films by about 2 eV either way. Silica's is 9.9 eV against a measured 8.9 (Afanas'ev and Stesmans, 2000)."], "this_stack": {"electron_barrier_ev": 3.093, "hole_barrier_ev": 2.068, "r2scan_gap_at_one_k_point_ev": 1.591}, "mean_of_all_stacks": {"electron_barrier_ev": 3.283, "hole_barrier_ev": 1.877, "percent_with_a_gap": 70.0}, "partly_crystallised": false, "strongest_bragg_peak_of_the_cations": 0.14, "mean_atom_of_the_channel_faces": {"bonds_to_insulator_anions": 2.188, "bonds_to_insulator_cations": 0.312, "bonds_along_the_face": 0.0, "share_with_under_four_bonds": 0.062}, "largest_force_left_ev_angstrom": 0.082, "quench_ps": 14.1, "structure_from_learned_potential": {"lattice_angstrom": [[11.81, 0.0, 0.0], [0.0, 11.81, 0.0], [0.0, 0.0, 33.113]], "sites_fractional": [["In", 0.0143, 0.0276, 0.4495], ["In", 0.2539, 0.2283, 0.4412], ["In", 0.0041, 0.5117, 0.4341], ["In", 0.2058, 0.7597, 0.4565], ["In", 0.5243, 0.0271, 0.4387], ["In", 0.7671, 0.2603, 0.4561], ["In", 0.4964, 0.5313, 0.4483], ["In", 0.7428, 0.7455, 0.4501], ["P", 0.139, 0.3739, 0.399], ["P", 0.3836, 0.1263, 0.3948], ["P", 0.1149, 0.8844, 0.4035], ["P", 0.3691, 0.6531, 0.4043], ["P", 0.6232, 0.3796, 0.4097], ["P", 0.8767, 0.139, 0.4038], ["P", 0.6379, 0.8769, 0.4018], ["P", 0.8659, 0.6321, 0.3982], ["In", 0.0033, 0.2536, 0.3565], ["In", 0.249, 0.9965, 0.3566], ["In", 0.0001, 0.7543, 0.3566], ["In", 0.2621, 0.5108, 0.3578], ["In", 0.5091, 0.2613, 0.3566], ["In", 0.7601, 0.0066, 0.3577], ["In", 0.5038, 0.7557, 0.3575], ["In", 0.7444, 0.4958, 0.3579], ["P", 0.125, 0.125, 0.3121], ["P", 0.375, 0.375, 0.3121], ["P", 0.125, 0.625, 0.3121], ["P", 0.375, 0.875, 0.3121], ["P", 0.625, 0.125, 0.3121], ["P", 0.875, 0.375, 0.3121], ["P", 0.625, 0.625, 0.3121], ["P", 0.875, 0.875, 0.3121], ["In", 0.0, 0.0, 0.2675], ["In", 0.25, 0.25, 0.2675], ["In", 0.0, 0.5, 0.2675], ["In", 0.25, 0.75, 0.2675], ["In", 0.5, 0.0, 0.2675], ["In", 0.75, 0.25, 0.2675], ["In", 0.5, 0.5, 0.2675], ["In", 0.75, 0.75, 0.2675], ["P", 0.125, 0.375, 0.2229], ["P", 0.375, 0.125, 0.2229], ["P", 0.125, 0.875, 0.2229], ["P", 0.375, 0.625, 0.2229], ["P", 0.625, 0.375, 0.2229], ["P", 0.875, 0.125, 0.2229], ["P", 0.625, 0.875, 0.2229], ["P", 0.875, 0.625, 0.2229], ["In", 0.0, 0.25, 0.1783], ["In", 0.25, 0.0, 0.1783], ["In", 0.0, 0.75, 0.1783], ["In", 0.25, 0.5, 0.1783], ["In", 0.5, 0.25, 0.1783], ["In", 0.75, 0.0, 0.1783], ["In", 0.5, 0.75, 0.1783], ["In", 0.75, 0.5, 0.1783], ["P", 0.125, 0.125, 0.1337], ["P", 0.375, 0.375, 0.1337], ["P", 0.125, 0.625, 0.1337], ["P", 0.375, 0.875, 0.1337], ["P", 0.625, 0.125, 0.1337], ["P", 0.875, 0.375, 0.1337], ["P", 0.625, 0.625, 0.1337], ["P", 0.875, 0.875, 0.1337], ["In", 0.0026, 0.9976, 0.0886], ["In", 0.2403, 0.2591, 0.09], ["In", 0.0052, 0.4956, 0.0888], ["In", 0.2518, 0.7498, 0.09], ["In", 0.5053, 0.9929, 0.0915], ["In", 0.7526, 0.2464, 0.0898], ["In", 0.5085, 0.4909, 0.091], ["In", 0.7593, 0.7441, 0.0884], ["P", 0.1302, 0.3832, 0.0415], ["P", 0.3692, 0.1207, 0.0529], ["P", 0.1388, 0.8842, 0.0425], ["P", 0.3776, 0.6144, 0.0514], ["P", 0.6434, 0.3805, 0.0427], ["P", 0.8697, 0.116, 0.0432], ["P", 0.6232, 0.8626, 0.046], ["P", 0.8957, 0.6279, 0.041], ["In", 0.9904, 0.2573, 0.0053], ["In", 0.2923, 0.9845, 0.9988], ["In", 0.0538, 0.729, 1.0], ["In", 0.28, 0.5209, 0.9919], ["In", 0.5087, 0.2366, 0.016], ["In", 0.7371, 0.9906, 0.0011], ["In", 0.5242, 0.7077, 0.0057], ["In", 0.7757, 0.5082, 0.9928], ["O", 0.8843, 0.821, 0.4759], ["O", 0.3106, 0.62, 0.809], ["Si", 0.2398, 0.3531, 0.9201], ["Si", 0.6465, 0.1374, 0.5238], ["O", 0.7268, 0.4561, 0.559], ["O", 0.4325, 0.9196, 0.4713], ["O", 0.0706, 0.6225, 0.8597], ["O", 0.4128, 0.7134, 0.5036], ["O", 0.3058, 0.7779, 0.9014], ["N", 0.8182, 0.8053, 0.8839], ["Si", 0.0654, 0.0231, 0.6873], ["O", 0.3696, 0.8751, 0.6677], ["Si", 0.8029, 0.7235, 0.8412], ["O", 0.4377, 0.717, 0.6045], ["Si", 0.8203, 0.931, 0.7087], ["O", 0.9158, 0.7244, 0.8133], ["Si", 0.1871, 0.3832, 0.6124], ["Si", 0.3837, 0.8533, 0.5083], ["O", 0.1072, 0.0215, 0.5605], ["O", 0.0432, 0.8136, 0.5367], ["O", 0.6656, 0.0055, 0.5383], ["O", 0.8532, 0.3591, 0.794], ["O", 0.4943, 0.5274, 0.5669], ["O", 0.9048, 0.3809, 0.8881], ["O", 0.5281, 0.596, 0.815], ["O", 0.1402, 0.9145, 0.6753], ["N", 0.9003, 0.4085, 0.4755], ["O", 0.5257, 0.4256, 0.9284], ["Zr", 0.6496, 0.8775, 0.8883], ["O", 0.556, 0.9436, 0.9331], ["O", 0.4289, 0.2008, 0.6886], ["Si", 0.8309, 0.6829, 0.6908], ["O", 0.5596, 0.1702, 0.9121], ["O", 0.6529, 0.7775, 0.5282], ["O", 0.6687, 0.0275, 0.866], ["N", 0.4988, 0.8476, 0.8516], ["Si", 0.2625, 0.7395, 0.7895], ["Si", 0.2134, 0.4951, 0.4834], ["N", 0.9897, 0.2086, 0.9431], ["O", 0.0463, 0.4051, 0.6274], ["O", 0.9089, 0.101, 0.5786], ["N", 0.418, 0.6224, 0.955], ["O", 0.5939, 0.7948, 0.6729], ["Zr", 0.0944, 0.5563, 0.6682], ["Si", 0.7026, 0.8832, 0.5543], ["O", 0.2146, 0.5407, 0.7109], ["O", 0.1421, 0.0418, 0.7869], ["Si", 0.6158, 0.0437, 0.7493], ["O", 0.3134, 0.7698, 0.7471], ["O", 0.0022, 0.2351, 0.5253], ["O", 0.1106, 0.7087, 0.6454], ["N", 0.4814, 0.0598, 0.6261], ["N", 0.1159, 0.1359, 0.7132], ["O", 0.797, 0.7337, 0.6461], ["N", 0.6377, 0.5983, 0.9725], ["O", 0.948, 0.44, 0.5504], ["Zr", 0.0566, 0.2622, 0.6723], ["O", 0.0434, 0.0913, 0.6414], ["O", 0.1306, 0.3944, 0.5], ["Zr", 0.4147, 0.554, 0.6235], ["Si", 0.0335, 0.6541, 0.8129], ["O", 0.1035, 0.2645, 0.7811], ["Zr", 0.4522, 0.2446, 0.7842], ["Si", 0.3663, 0.2941, 0.6589], ["O", 0.7274, 0.5931, 0.7011], ["O", 0.2895, 0.3646, 0.9655], ["O", 0.3046, 0.1838, 0.7675], ["Si", 0.0104, 0.0261, 0.5979], ["O", 0.3446, 0.4772, 0.4819], ["O", 0.6922, 0.8012, 0.8235], ["O", 0.3238, 0.2435, 0.4977], ["O", 0.9531, 0.9807, 0.9286], ["Si", 0.3493, 0.5256, 0.7082], ["O", 0.8265, 0.7961, 0.7204], ["Si", 0.9765, 0.346, 0.9271], ["Si", 0.5221, 0.0712, 0.9451], ["N", 0.3048, 0.0, 0.877], ["Zr", 0.5152, 0.6938, 0.5501], ["Zr", 0.4547, 0.7901, 0.7084], ["O", 0.9462, 0.9839, 0.7068], ["O", 0.2829, 0.8409, 0.8251], ["N", 0.1335, 0.6019, 0.4694], ["Si", 0.4143, 0.5352, 0.7985], ["Zr", 0.5836, 0.3646, 0.5825], ["O", 0.4141, 0.4039, 0.8157], ["Zr", 0.8, 0.5243, 0.5124], ["O", 0.9145, 0.4028, 0.9684], ["O", 0.1471, 0.1214, 0.4745], ["O", 0.7459, 0.0052, 0.7406], ["Si", 0.1564, 0.8843, 0.5497], ["O", 0.6128, 0.1377, 0.4751], ["Zr", 0.8595, 0.3839, 0.6017], ["O", 0.7725, 0.8863, 0.9525], ["Si", 0.9961, 0.3691, 0.5122], ["O", 0.6093, 0.4308, 0.8552], ["N", 0.7141, 0.2958, 0.6132], ["N", 0.1922, 0.6701, 0.9604], ["Zr", 0.463, 0.3496, 0.8771], ["Si", 0.9134, 0.7943, 0.5228], ["O", 0.6634, 0.5902, 0.4786], ["Si", 0.364, 0.8705, 0.865], ["Si", 0.1687, 0.1556, 0.7609], ["Si", 0.5675, 0.8461, 0.8046], ["O", 0.0829, 0.8582, 0.8719], ["O", 0.6528, 0.1585, 0.6753], ["O", 0.003, 0.8972, 0.6149], ["O", 0.1255, 0.7349, 0.7911], ["Si", 0.3256, 0.7297, 0.9494], ["O", 0.3145, 0.426, 0.8886], ["O", 0.6543, 0.8594, 0.6], ["N", 0.2459, 0.5117, 0.6198], ["N", 0.2417, 0.8665, 0.5095], ["N", 0.3828, 0.0839, 0.9546], ["O", 0.3931, 0.4195, 0.6804], ["O", 0.0686, 0.0983, 0.8743], ["O", 0.5322, 0.0102, 0.7103], ["Si", 0.6171, 0.5697, 0.8513], ["O", 0.1663, 0.054, 0.9424], ["O", 0.1073, 0.392, 0.9199], ["N", 0.2188, 0.8612, 0.596], ["O", 0.838, 0.8682, 0.5546], ["O", 0.2716, 0.2238, 0.903], ["O", 0.569, 0.626, 0.8931], ["O", 0.7609, 0.9431, 0.6646], ["O", 0.8798, 0.6604, 0.5277], ["N", 0.4988, 0.2027, 0.8402], ["Si", 0.7001, 0.4941, 0.6678], ["N", 0.4381, 0.2948, 0.614], ["Si", 0.8843, 0.8599, 0.9247], ["Si", 0.7352, 0.2618, 0.6619], ["O", 0.4089, 0.6308, 0.6842], ["Si", 0.1221, 0.8392, 0.6336], ["O", 0.5882, 0.1759, 0.7591], ["O", 0.7017, 0.371, 0.6909], ["Si", 0.6167, 0.1542, 0.8654], ["O", 0.8765, 0.2562, 0.6609], ["O", 0.952, 0.6204, 0.6934], ["Zr", 0.7869, 0.3913, 0.8464], ["N", 0.7568, 0.5864, 0.845], ["O", 0.8142, 0.5, 0.6386], ["O", 0.721, 0.2399, 0.8597], ["O", 0.5872, 0.5015, 0.6396], ["O", 0.449, 0.8735, 0.5513], ["O", 0.3356, 0.1054, 0.5693], ["N", 0.2224, 0.2918, 0.6522], ["Zr", 0.1536, 0.9855, 0.8419], ["Si", 0.0374, 0.0879, 0.9219], ["O", 0.4148, 0.5086, 0.7507], ["O", 0.3669, 0.8297, 0.9798], ["O", 0.5982, 0.1041, 0.9856], ["N", 0.5523, 0.2035, 0.5545], ["O", 0.9251, 0.0336, 0.5018], ["Si", 0.2859, 0.0906, 0.917], ["Si", 0.5233, 0.1052, 0.6724], ["Zr", 0.9991, 0.3876, 0.7677], ["Si", 0.4513, 0.1617, 0.5891], ["Zr", 0.2144, 0.1811, 0.5328], ["Si", 0.6993, 0.8315, 0.6454], ["O", 0.5761, 0.9783, 0.79], ["O", 0.0298, 0.5348, 0.7903], ["O", 0.184, 0.3103, 0.5714], ["O", 0.9788, 0.7651, 0.9415], ["Si", 0.54, 0.5607, 0.9369], ["O", 0.5326, 0.782, 0.7643], ["Zr", 0.3892, 0.9037, 0.6107], ["N", 0.7751, 0.2089, 0.5203], ["Si", 0.8975, 0.1386, 0.53], ["Zr", 0.115, 0.7245, 0.9019], ["O", 0.0285, 0.3944, 0.7088]]}, "structure_after_r2scan": {"lattice_angstrom": [[11.81, 0.0, 0.0], [0.0, 11.81, 0.0], [0.0, 0.0, 33.113]], "sites_fractional": [["In", 0.0091, 0.0189, 0.4485], ["In", 0.2467, 0.2267, 0.4401], ["In", 0.9988, 0.512, 0.4328], ["In", 0.2078, 0.7558, 0.4539], ["In", 0.5173, 0.0229, 0.4385], ["In", 0.7647, 0.2576, 0.4543], ["In", 0.4925, 0.5309, 0.45], ["In", 0.7298, 0.7495, 0.4549], ["P", 0.1351, 0.3741, 0.3981], ["P", 0.3798, 0.1257, 0.3945], ["P", 0.1128, 0.8807, 0.4023], ["P", 0.3687, 0.6512, 0.4042], ["P", 0.6192, 0.3788, 0.41], ["P", 0.8757, 0.1364, 0.403], ["P", 0.636, 0.8771, 0.4019], ["P", 0.857, 0.6354, 0.4], ["In", 0.0014, 0.2517, 0.3562], ["In", 0.247, 0.9945, 0.3567], ["In", 0.9951, 0.7501, 0.3572], ["In", 0.2616, 0.5097, 0.3579], ["In", 0.5081, 0.2599, 0.3571], ["In", 0.7585, 0.0049, 0.3577], ["In", 0.5037, 0.7554, 0.3578], ["In", 0.7434, 0.4951, 0.3588], ["P", 0.125, 0.125, 0.3121], ["P", 0.375, 0.375, 0.3121], ["P", 0.125, 0.625, 0.3121], ["P", 0.375, 0.875, 0.3121], ["P", 0.625, 0.125, 0.3121], ["P", 0.875, 0.375, 0.3121], ["P", 0.625, 0.625, 0.3121], ["P", 0.875, 0.875, 0.3121], ["In", 0.0, 0.0, 0.2675], ["In", 0.25, 0.25, 0.2675], ["In", 0.0, 0.5, 0.2675], ["In", 0.25, 0.75, 0.2675], ["In", 0.5, 0.0, 0.2675], ["In", 0.75, 0.25, 0.2675], ["In", 0.5, 0.5, 0.2675], ["In", 0.75, 0.75, 0.2675], ["P", 0.125, 0.375, 0.2229], ["P", 0.375, 0.125, 0.2229], ["P", 0.125, 0.875, 0.2229], ["P", 0.375, 0.625, 0.2229], ["P", 0.625, 0.375, 0.2229], ["P", 0.875, 0.125, 0.2229], ["P", 0.625, 0.875, 0.2229], ["P", 0.875, 0.625, 0.2229], ["In", 0.0, 0.25, 0.1783], ["In", 0.25, 0.0, 0.1783], ["In", 0.0, 0.75, 0.1783], ["In", 0.25, 0.5, 0.1783], ["In", 0.5, 0.25, 0.1783], ["In", 0.75, 0.0, 0.1783], ["In", 0.5, 0.75, 0.1783], ["In", 0.75, 0.5, 0.1783], ["P", 0.125, 0.125, 0.1337], ["P", 0.375, 0.375, 0.1337], ["P", 0.125, 0.625, 0.1337], ["P", 0.375, 0.875, 0.1337], ["P", 0.625, 0.125, 0.1337], ["P", 0.875, 0.375, 0.1337], ["P", 0.625, 0.625, 0.1337], ["P", 0.875, 0.875, 0.1337], ["In", 0.0006, 0.9991, 0.0878], ["In", 0.2404, 0.259, 0.0893], ["In", 0.0036, 0.4963, 0.0879], ["In", 0.2509, 0.7503, 0.0893], ["In", 0.5042, 0.9942, 0.0908], ["In", 0.7526, 0.2457, 0.0892], ["In", 0.5071, 0.4921, 0.0902], ["In", 0.7573, 0.7459, 0.0875], ["P", 0.1275, 0.3821, 0.0398], ["P", 0.3691, 0.1214, 0.0507], ["P", 0.1368, 0.8846, 0.0412], ["P", 0.3724, 0.6116, 0.0498], ["P", 0.6436, 0.3811, 0.0419], ["P", 0.8654, 0.1139, 0.0409], ["P", 0.6185, 0.8613, 0.0441], ["P", 0.8919, 0.628, 0.0394], ["In", 0.9852, 0.2572, 0.0027], ["In", 0.2911, 0.9827, 0.9972], ["In", 0.0484, 0.7311, 0.9981], ["In", 0.2708, 0.5186, 0.9897], ["In", 0.5105, 0.2377, 0.0142], ["In", 0.7289, 0.9895, 0.9979], ["In", 0.517, 0.7053, 0.0033], ["In", 0.7703, 0.5093, 0.9907], ["O", 0.8853, 0.8185, 0.4735], ["O", 0.2983, 0.6159, 0.8063], ["Si", 0.2308, 0.3508, 0.917], ["Si", 0.6421, 0.137, 0.523], ["O", 0.7209, 0.45, 0.557], ["O", 0.4271, 0.9047, 0.4674], ["O", 0.0566, 0.6205, 0.857], ["O", 0.4164, 0.7077, 0.5045], ["O", 0.2974, 0.7752, 0.899], ["N", 0.8102, 0.8037, 0.8804], ["Si", 0.0561, 0.0162, 0.6839], ["O", 0.3569, 0.8744, 0.6659], ["Si", 0.7929, 0.7203, 0.8383], ["O", 0.4287, 0.7166, 0.6023], ["Si", 0.8064, 0.9266, 0.7019], ["O", 0.904, 0.7194, 0.8093], ["Si", 0.1802, 0.3778, 0.6099], ["Si", 0.3819, 0.8469, 0.5071], ["O", 0.1013, 0.0143, 0.557], ["O", 0.041, 0.8046, 0.5343], ["O", 0.6656, 0.009, 0.5413], ["O", 0.8446, 0.3583, 0.7915], ["O", 0.4931, 0.531, 0.5655], ["O", 0.8947, 0.3804, 0.8858], ["O", 0.5161, 0.5935, 0.8128], ["O", 0.1271, 0.9039, 0.6733], ["N", 0.897, 0.4036, 0.4728], ["O", 0.517, 0.4201, 0.9261], ["Zr", 0.6412, 0.876, 0.8853], ["O", 0.5487, 0.9438, 0.9299], ["O", 0.4225, 0.1979, 0.6855], ["Si", 0.8195, 0.676, 0.6875], ["O", 0.5489, 0.1692, 0.9082], ["O", 0.6498, 0.789, 0.5173], ["O", 0.6607, 0.0255, 0.8622], ["N", 0.4899, 0.8454, 0.8487], ["Si", 0.2521, 0.7367, 0.7874], ["Si", 0.2087, 0.4938, 0.4827], ["N", 0.9811, 0.2073, 0.9404], ["O", 0.0396, 0.4001, 0.6252], ["O", 0.906, 0.0987, 0.5761], ["N", 0.4085, 0.6178, 0.9525], ["O", 0.578, 0.7877, 0.6668], ["Zr", 0.0815, 0.5501, 0.6659], ["Si", 0.7008, 0.881, 0.5493], ["O", 0.2044, 0.536, 0.7075], ["O", 0.1335, 0.0346, 0.7839], ["Si", 0.6054, 0.0389, 0.7456], ["O", 0.3034, 0.7665, 0.7447], ["O", 0.9979, 0.23, 0.5217], ["O", 0.0966, 0.7004, 0.641], ["N", 0.476, 0.0556, 0.6231], ["N", 0.1072, 0.1277, 0.7104], ["O", 0.7842, 0.7211, 0.642], ["N", 0.6287, 0.5943, 0.97], ["O", 0.9417, 0.434, 0.5481], ["Zr", 0.0499, 0.2563, 0.6704], ["O", 0.0429, 0.0858, 0.6378], ["O", 0.1253, 0.3929, 0.4984], ["Zr", 0.4054, 0.5519, 0.6209], ["Si", 0.0232, 0.6515, 0.81], ["O", 0.0945, 0.258, 0.7779], ["Zr", 0.4432, 0.2412, 0.7807], ["Si", 0.3591, 0.2917, 0.6563], ["O", 0.7167, 0.5862, 0.6984], ["O", 0.2794, 0.3631, 0.9623], ["O", 0.2957, 0.1781, 0.764], ["Si", 0.0061, 0.0213, 0.5948], ["O", 0.3394, 0.473, 0.4807], ["O", 0.6826, 0.7979, 0.8205], ["O", 0.3168, 0.2391, 0.4965], ["O", 0.9439, 0.9795, 0.9253], ["Si", 0.3394, 0.5235, 0.7054], ["O", 0.8147, 0.7929, 0.7148], ["Si", 0.9681, 0.3448, 0.9245], ["Si", 0.5136, 0.0709, 0.9418], ["N", 0.2946, 0.9972, 0.8744], ["Zr", 0.5202, 0.6969, 0.5509], ["Zr", 0.443, 0.7882, 0.7059], ["O", 0.9301, 0.984, 0.6991], ["O", 0.2744, 0.8374, 0.8226], ["N", 0.1312, 0.5999, 0.4669], ["Si", 0.4032, 0.5319, 0.796], ["Zr", 0.5771, 0.3625, 0.581], ["O", 0.4035, 0.4001, 0.8123], ["Zr", 0.7949, 0.5164, 0.5103], ["O", 0.9089, 0.4028, 0.966], ["O", 0.1434, 0.1138, 0.4721], ["O", 0.7335, 0.9991, 0.7345], ["Si", 0.1526, 0.8771, 0.5475], ["O", 0.6103, 0.1297, 0.4745], ["Zr", 0.853, 0.3763, 0.5996], ["O", 0.7631, 0.8853, 0.949], ["Si", 0.9917, 0.3645, 0.51], ["O", 0.5987, 0.4271, 0.8521], ["N", 0.7068, 0.2904, 0.6109], ["N", 0.1841, 0.6696, 0.9585], ["Zr", 0.4537, 0.3451, 0.8746], ["Si", 0.9116, 0.7884, 0.5202], ["O", 0.6553, 0.5832, 0.4792], ["Si", 0.3546, 0.8679, 0.8627], ["Si", 0.16, 0.1486, 0.7583], ["Si", 0.5583, 0.8425, 0.8018], ["O", 0.0735, 0.8537, 0.8697], ["O", 0.6462, 0.1513, 0.6727], ["O", 0.9944, 0.8925, 0.6115], ["O", 0.1149, 0.734, 0.7887], ["Si", 0.3179, 0.7268, 0.9471], ["O", 0.3061, 0.4233, 0.8852], ["O", 0.6459, 0.8301, 0.5921], ["N", 0.2405, 0.506, 0.6155], ["N", 0.2399, 0.8591, 0.508], ["N", 0.3743, 0.0813, 0.9516], ["O", 0.3847, 0.4175, 0.6778], ["O", 0.0594, 0.0966, 0.8713], ["O", 0.5209, 0.0044, 0.707], ["Si", 0.6057, 0.5661, 0.8489], ["O", 0.1563, 0.0524, 0.9396], ["O", 0.0984, 0.3899, 0.916], ["N", 0.2109, 0.8561, 0.5944], ["O", 0.8352, 0.8631, 0.5516], ["O", 0.2629, 0.2212, 0.9002], ["O", 0.5578, 0.6204, 0.8909], ["O", 0.746, 0.9325, 0.6574], ["O", 0.8716, 0.656, 0.5244], ["N", 0.4903, 0.1997, 0.8363], ["Si", 0.6931, 0.4855, 0.6654], ["N", 0.4294, 0.2916, 0.6112], ["Si", 0.8755, 0.8584, 0.9215], ["Si", 0.7291, 0.2539, 0.6593], ["O", 0.3973, 0.6291, 0.681], ["Si", 0.1114, 0.8317, 0.6309], ["O", 0.5787, 0.1711, 0.7553], ["O", 0.6973, 0.3628, 0.6885], ["Si", 0.6078, 0.1516, 0.8619], ["O", 0.8703, 0.2482, 0.6568], ["O", 0.9407, 0.6147, 0.6914], ["Zr", 0.7772, 0.3896, 0.8439], ["N", 0.745, 0.584, 0.8423], ["O", 0.808, 0.4928, 0.6365], ["O", 0.7119, 0.2379, 0.8565], ["O", 0.5802, 0.4921, 0.6371], ["O", 0.4469, 0.8744, 0.5495], ["O", 0.3295, 0.0997, 0.5669], ["N", 0.2151, 0.2887, 0.6503], ["Zr", 0.1427, 0.9819, 0.8397], ["Si", 0.0289, 0.0864, 0.919], ["O", 0.4046, 0.5095, 0.7478], ["O", 0.3612, 0.8267, 0.9771], ["O", 0.5922, 0.1049, 0.9817], ["N", 0.5443, 0.2033, 0.552], ["O", 0.9146, 0.0315, 0.4994], ["Si", 0.2763, 0.0877, 0.9144], ["Si", 0.5155, 0.101, 0.6696], ["Zr", 0.9915, 0.3836, 0.7658], ["Si", 0.4445, 0.1587, 0.5868], ["Zr", 0.2077, 0.1734, 0.531], ["Si", 0.6861, 0.8178, 0.64], ["O", 0.5687, 0.974, 0.7865], ["O", 0.0242, 0.5327, 0.7867], ["O", 0.1741, 0.3019, 0.5697], ["O", 0.9687, 0.764, 0.9394], ["Si", 0.5303, 0.5557, 0.9347], ["O", 0.5238, 0.7787, 0.7611], ["Zr", 0.3804, 0.9005, 0.6091], ["N", 0.7701, 0.2093, 0.5187], ["Si", 0.8915, 0.1367, 0.5278], ["Zr", 0.1037, 0.72, 0.8998], ["O", 0.0181, 0.3883, 0.7065]]}, "definitions": "The barrier for holes is the channel's valence edge less the insulator's, and that for electrons is the insulator's conduction edge less the channel's. By our own rule, the glass's valence edge passes over one filled level for every 20 anions, which in oxides usually puts it 0.2 to 0.7 eV under the highest, and with nitrogen can put it further. Its conduction edge passes over up to as many empty levels that are spread over fewer than ten atoms.", "run_times": ["r²SCAN and HSE06 on the channel's crystal in our DFT code (8 atoms): 28 s on 16 vCPUs (AMD EPYC).", "melt, quench and vibrations of the glass with PET-MAD, 6 runs (113 atoms): 938 to 1,040 s each on 4 vCPUs (Intel Xeon).", "r²SCAN relaxation of the glass in our DFT code, 6 runs (113 atoms): 189 to 367 s each on 16 vCPUs (AMD EPYC).", "levels of the glass in our DFT code, once with HSE06 and twice with dielectric-dependent PBE0, 6 runs (113 atoms): 261 to 456 s each on 16 vCPUs (AMD EPYC, Intel Xeon).", "melt and quench of the insulator on the channel with PET-MAD, 10 runs (257 atoms): 576 to 1,178 s each on 16 vCPUs (AMD EPYC, Intel Xeon).", "r²SCAN relaxation of the stack in our DFT code, 10 runs (257 atoms): 259 to 619 s each on 16 vCPUs (AMD EPYC, Intel Xeon)."]}